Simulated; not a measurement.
{"formula": "Zn2GeSiAs4", "space_group": "I-4", "property": "Raman spectrum", "method": {"name": "harmonic modes at Γ, from force constants, Born charges and Raman tensors by perturbation theory in r²SCAN, with Placzek's formula for a powder's areas at 532 nm and 300 K, off resonance", "program": "The DFT code, with our own scripts for the modes, their symmetries and their areas", "known_error": "In our tests on 40 insulators, half of 110 measured Raman lines were met within 1.4%, and nine in ten within 7%; the line of largest area was the one that is measured strongest in 8 of 10 crystals (whose spectra we took from memory), and no efficiency was set against a measured one."}, "notes": ["Strongest means of largest area. Widths aren't calculated, and a narrow line may stand taller.", "Stability away from Γ wasn't calculated."], "caution": "Some of these results are doubtful; see the notes after them.", "structure": {"cell": {"a": 5.64, "c": 11.06}, "sites": [["Zn", "2a", 0, 0, 0], ["Zn", "2c", 0, 0.5, 0.25], ["Ge", "2b", 0, 0, 0.5], ["Si", "2d", 0, 0.5, 0.75], ["As", "8g", 0.2431, 0.256, 0.6276]], "relaxed_in": "r²SCAN", "starting_structure": "a calculated one from the Open Quantum Materials Database"}, "values": {"lines_allowed_by_symmetry": 15, "strongest_line_cm-1": 195, "strongest_line_percent_of_area": 26, "strongest_line_efficiency_1e-9_per_cm_per_sr": 3900, "total_efficiency_1e-9_per_cm_per_sr": 15000, "lines": [{"frequency_cm-1": 78, "symmetry": "E", "area_percent_of_strongest": 25, "kinetic_energy_and_motion": "Zn 48%, As 44%"}, {"frequency_cm-1": 112, "symmetry": "B", "area_percent_of_strongest": 12, "kinetic_energy_and_motion": "Zn 55%, As 36%"}, {"frequency_cm-1": 121, "symmetry": "E", "area_percent_of_strongest": 71, "kinetic_energy_and_motion": "As 54%, Zn 19%, Ge 19%"}, {"frequency_cm-1": 195, "symmetry": "A", "area_percent_of_strongest": 100, "kinetic_energy_and_motion": "As 100%"}, {"frequency_cm-1": 196, "symmetry": "E", "area_percent_of_strongest": 11, "kinetic_energy_and_motion": "Zn 63%, As 23%"}, {"frequency_cm-1": 200, "symmetry": "A", "area_percent_of_strongest": 29, "kinetic_energy_and_motion": "As 100%"}, {"frequency_cm-1": 265, "symmetry": "E", "area_percent_of_strongest": 50, "kinetic_energy_and_motion": "Ge 50%, As 47%; stretches Ge–As"}, {"frequency_cm-1": 267, "symmetry": "B", "area_percent_of_strongest": 30, "kinetic_energy_and_motion": "As 51%, Ge 48%; stretches Ge–As"}, {"frequency_cm-1": 382, "symmetry": "B", "area_percent_of_strongest": 16, "kinetic_energy_and_motion": "Si 82%, As 17%; stretches Si–As"}, {"frequency_cm-1": 384, "symmetry": "E", "area_percent_of_strongest": 16, "kinetic_energy_and_motion": "Si 81%, As 19%; stretches Si–As"}], "other_lines_cm-1": [102, 220, 231, 233, 242], "optical_modes_by_where_symmetry_allows_them": {"Raman": "3A", "Raman and infrared": "6B + 6E"}, "mean_electronic_permittivity": 12.13}, "ground_state": {"method": "r²SCAN", "program": "dft", "energy_above_hull_meV_per_atom": 0, "magnetic_order": "none"}, "notes_on_the_results": {"notes": ["Of the 15 lines, 10 are described in full. What is described has about 93% of the area, and takes in the 8 strongest.", "With a least direct gap of only 1.09 eV in r²SCAN, the Raman strengths are rough, and in our test a gap of 1.2 eV gave ZnO the wrong strongest line. They grow fast as a gap narrows, so any error in the gap shows in them, and a laser of 2.33 eV that is near the real gap, or above it, gives other strengths, by resonance.", "Polar modes are given at their transverse frequencies, with only the Raman area that is scattered near those. Their longitudinal and oblique waves scatter at other frequencies, up to 391 cm⁻¹, and are left out of the lines, the total and the shares.", "The remaining notes are on the crystal's structure and ground state.", "At its size, the gap in r²SCAN is typically 20 to 40% too narrow, by our tests, and can be under half the real one."]}, "run_times": {"this_property": ["r²SCAN DFPT Γ-point phonons, permittivity and Born charges with their ground state (8 atoms, 128 k-points, 960-point k-mesh for the field's response in a reduced basis): 14 min on 16 vCPUs (AMD EPYC).", "r²SCAN DFPT Raman tensors and χ⁽²⁾ with their ground state (8 atoms, 4×4×4 k-mesh, 1,200-point k-mesh for the field's response in a reduced basis): 84 min on 32 vCPUs (AMD EPYC).", "Together these used 49 vCPU-hours."]}}